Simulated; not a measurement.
{"film": "amorphous Ga–Zn oxide (Ga:Zn = 1:5)", "defect": "an oxygen vacancy", "method": "Plane-wave PAW DFT in VASP 6.6.1, with the potentials In_d, Ga_d_GW, Zn, O and H, at 450 eV, in a periodic amorphous cell of about 72 metal atoms, made self-consistent at the one k-point (¼, ¼, ¼). Each run begins with a rough one in PBEsol, which in a charged cell gives a BRMIX warning, as it starts from neutral atoms. Every run is a single point at a structure that r²SCAN relaxed in our DFT code, in a cell that a learned potential had quenched. A defect's structure is a minimum from a search about one site. It needn't be the lowest there, nor its charge the stable one. The cell has one defect for about 100 O, and a uniform background cancels any charge. Its O are matched to the perfect film's by the least movement, which also names any vacant site, and a distance from the defect is from the nearest of that site and its H. r²SCAN and LAK are meta-GGAs, and HSE06 is a screened hybrid. A quadrupole coupling, as NMR sees it, is C_Q = eQV_zz/h, where V_zz is the largest principal value in size of the electric field gradient at the nucleus, with the atoms at rest and no spin. η is that tensor's asymmetry, from 0 to 1, and near 1 the sign of C_Q means little. Q is 2.85783 for ²H, −25.58 for ¹⁷O, 772 for ¹¹⁵In, 107 for ⁷¹Ga and 122 for ⁶⁷Zn, in mb (Pyykkö, Mol. Phys. 116, 1328, 2018), the last good to 8%. The cores are frozen, so their polarisation is left out. The atoms described are any H, any hydroxyl's O, the nearest metal to any H on metal and, where electrons are trapped, the nearby metal or pair of metals whose spheres gain most s electrons in r²SCAN. Beside an H, those must also match the metals that hold the electrons in our DFT code. If that leaves no O or no metal, the most changed one is added, which is that within 4 Å whose 1s level the defect moves most, up or down. In, Ga and Zn count as bonded to O within 2.65, 2.35 and 2.5 Å, and to H within 2.45, 2.2 and 2.25, and H to O within 1.3.", "film's_making": "The film is modelled by 7 cubic, periodic and stoichiometric cells of 150 atoms, with no surface and no hydrogen of their own. A learned potential cooled each from a melt, at 30 K/ps from 1,900 to 700 K, at no pressure. Most compositions were cooled more slowly, but those like this one then tend to crystallise. 1 more of this film's cells was dropped for beginning to crystallise. r²SCAN relaxed the cells to zero pressure, though a cube keeps a shear stress of about 1 GPa, and aged them: it put a vacancy (neutral, and +2) or a proton at each O, or a hydride beside each metal atom, relaxed, undid that and relaxed again, and kept any form that was over 0.04 eV lower with no O–O or metal–metal bond. A wider search can still find lower ones. A sputtered or ALD film isn't made so, and its structure may differ.", "known_errors": "Against PySCF's r²SCAN with all electrons in 11 small molecules, the gradients at In, Ga and Zn were on average 10 to 12% too small with the usual potentials, and 2 to 4% with semicore ones, which free the next s and p shells. With either they were about 4% too small at O, and 3% too large at H. In four cells of amorphous InGaZnO₄, semicore potentials raised In's by 10%, Ga's by 9% and Zn's by 4%. No value here is corrected for that. In five defects' cells with the usual potentials, a cutoff of 600 eV or four k-points moved an element's in r²SCAN by under 1% on average. No larger cell was tried, and no second code has repeated a film.", "lab_check": "Against seven measured couplings of Zn, Ga and O in crystalline oxides and hydroxides, r²SCAN's median miss was 20%, which misses our bar of 15%, LAK's 20% and HSE06's 18%. r²SCAN's were 20 to 26% too small at three Ga, 43% at the one Zn, and up to 17% too large at three O. With semicore potentials, which we tried afterwards, its median miss was 18%. We found none at In or H, or in a film.", "series": "Quadrupole couplings: oxygen vacancies in amorphous Ga–Zn oxide (Ga:Zn = 1:5)", "cell": {"name": "cell 7, site 147", "atoms_with_no_defect": "Ga12 Zn60 O78", "side_Å": 12.29, "film's_density_g/cm³": 5.27}, "charge": "+2", "metals_about_the_vacant_site_in_the_perfect_film": "Zn4", "atoms_within_4_Å_of_the_defect_or_described_below,_by_their_numbers_in_this_cell,_xyz_in_Å": "the vacant site: 0.00 0.00 0.00; Zn 61: -0.14 1.47 -1.46; O 135: -0.26 2.34 0.20; Zn 46: -2.12 0.04 1.42; Zn 68: 2.00 -0.62 1.69; Zn 35: 0.68 -1.82 -1.97; O 147: -0.39 -0.39 -2.74; O 142: 0.51 -1.36 2.54; O 128: -2.12 -1.85 1.02; O 109: 2.49 1.24 1.65; Zn 71: 1.57 2.93 0.78; O 102: 2.49 -1.33 -1.99; O 93: -1.53 0.93 2.96; O 73: 1.28 1.69 -2.74; O 112: -0.47 -3.19 -1.35; O 101: -1.96 1.85 -2.24; Zn 64: -0.69 -2.86 1.92; Zn 38: -2.26 -2.70 -0.74; Zn 34: -2.39 0.02 -2.81; O 79: -3.76 0.45 0.51; Zn 49: -0.65 2.63 2.80; Zn 47: -0.20 -0.14 3.90; O 85: 3.72 -1.07 0.85", "nuclei": [{"nucleus": "¹⁷O of atom 147", "is": "the most changed O within 4 Å", "neighbours_(and_how_many_O_each_metal_has)": "Ga at 1.88 Å (4 O), Zn at 1.94 Å (4 O), Zn at 2.05 Å (4 O), Zn at 2.27 Å (4 O)", "from_the_defect_Å": 2.79, "in_the_perfect_film": "Ga at 1.84 Å (4 O), Zn at 1.98 Å (4 O), Zn at 2.00 Å (4 O)", "moved_from_there_Å": 0.52, "in_the_perfect_film_in_r²SCAN": {"C_Q_MHz": 3.46, "η": 0.75}, "C_Q_MHz": {"r²SCAN": 3.03, "LAK": 2.87, "HSE06": 3.12}, "η": {"r²SCAN": 0.64, "LAK": 0.71, "HSE06": 0.63}}, {"nucleus": "⁶⁷Zn of atom 68", "is": "the most changed metal within 4 Å", "neighbours": "O at 1.87, 1.93 and 1.96 Å; nearest metal Zn at 2.72 Å", "from_the_defect_Å": 2.69, "in_the_perfect_film": "O at 1.96, 1.96, 2.03 and 2.14 Å; nearest metal Zn at 2.88 Å", "moved_from_there_Å": 0.68, "in_the_perfect_film_in_r²SCAN": {"C_Q_MHz": 21.4, "η": 0.98}, "C_Q_MHz": {"r²SCAN": 49.6, "LAK": 50.4, "HSE06": 50.4}, "η": {"r²SCAN": 0.53, "LAK": 0.51, "HSE06": 0.57}}], "other_atoms_within_4_Å": {"columns": "the atom (and its neighbours), its distance from the defect in Å, C_Q in MHz in the perfect film in r²SCAN, the same here in r²SCAN, LAK and HSE06, and η here in r²SCAN", "rows": ["Zn 61 (4 O) 2.08 11.4 36.0 36.6 36.8 0.58", "O 135 (Zn3, was Zn4) 2.36 -1.64 2.91 2.71 3.02 0.44", "Zn 46 (3 O, was 4 O) 2.55 19.4 48.1 48.9 48.8 0.44", "Zn 35 (4 O) 2.76 10.0 40.8 41.5 41.6 0.47", "O 142 (Zn4) 2.93 2.11 -2.39 -2.35 -2.42 0.89", "O 128 (Zn4) 2.99 1.06 1.34 1.36 -1.44 1.00", "O 109 (Zn4) 3.23 1.75 1.71 1.70 1.72 0.30", "Zn 71 (4 O) 3.42 25.7 19.3 19.6 19.9 0.90", "O 102 (GaZn2) 3.45 5.00 4.54 4.25 4.67 0.77", "O 93 (Zn4) 3.46 -1.27 -2.05 -1.97 -2.13 0.17", "O 73 (GaZn2) 3.47 5.26 5.07 4.76 5.23 0.21", "O 112 (Zn4) 3.49 1.14 1.25 -1.25 1.28 0.99", "O 101 (Zn4) 3.50 -2.59 -3.11 -2.97 -3.20 0.18", "Zn 64 (4 O) 3.51 13.2 12.1 12.4 12.4 0.77", "Zn 38 (4 O) 3.60 8.8 8.4 8.6 8.6 0.55", "Zn 34 (4 O) 3.69 16.4 -18.8 -19.2 -19.6 0.82", "O 79 (Zn4) 3.82 -4.41 -2.88 -2.87 -2.89 0.86", "Zn 49 (4 O) 3.90 -22.0 -23.4 -23.8 -24.4 0.98", "Zn 47 (4 O) 3.91 -9.4 -7.8 -8.0 -8.0 0.53", "O 85 (GaZn3) 3.96 2.45 2.55 2.41 2.65 0.79"]}, "run_times": ["r²SCAN ground state, with core levels and field gradients, in VASP, 2 runs (149 to 150 atoms): 501 to 791 s each on 16 vCPUs (Intel Xeon).", "LAK ground state, with core levels and field gradients, in VASP (149 atoms): 504 s on 16 vCPUs (Intel Xeon).", "HSE06 ground state, with core levels and field gradients, in VASP (149 atoms): 1,957 s on 16 vCPUs (Intel Xeon)."]}